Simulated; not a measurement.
{"formula": "Cs2InAmI6", "space_group": "Fm-3m", "property": "magnetic ground state among collinear orders", "method": {"name": "r²SCAN+rVV10", "program": "dft", "known_error": "On compounds of Ce, Yb and the actinides in our tests, it told rightly whether a magnet has a net moment or is an antiferromagnet in 29 of 41, and gave moments to 30 of 43 that have no magnetic order."}, "notes": ["The moments are spins alone, and a site's is that within a sphere whose radius is about 0.4 of its atom's shortest bond.", "The values with spin–orbit coupling rest on a further run, with no atom moved and the spins started along c. All the others leave it out.", "Nearly all the compounds of Am from which the hull is built are copies of like elements' compounds, so a missing competing phase is likelier than usual.", "A partly filled 5f shell has several states in r²SCAN, and a calculation can end in one that is up to 0.1 eV per atom above the lowest, with another gap and another ranking of the magnetic orders. In our tests, r²SCAN's volumes for metals with moments on americium ran from 4 to 15% too large. In our tests against measurement, r²SCAN bound trivalent americium too weakly, by about 0.8 eV for each Am atom, and tetravalent by 0.4. So it can make americium divalent where it really isn't.", "The moments on americium are the spins alone, without the orbital moment. In trivalent americium, the usual kind, the orbital moment cancels the spin, so americium may really have no moment.", "DFT can miss strong correlation in the 5f bands of americium, so the real states at the Fermi level may be quite different.", "Without a U, r²SCAN+rVV10 can turn an insulating oxide or halide with moments into a metal.", "r²SCAN+rVV10 can give a metal moments that are too large, or that the real one lacks, and can choose the wrong order."], "caution": "Some of these results are doubtful; see the notes after them.", "structure": {"cell": {"a": 12.437}, "sites": [["Cs", "8c", 0.25, 0.25, 0.25], ["In", "4a", 0, 0, 0], ["Am", "4b", 0.5, 0.5, 0.5], ["I", "24e", 0.2507, 0, 0]], "relaxed_in": "r²SCAN+rVV10", "starting_structure": "a guess, made by putting other elements into another crystal's structure, with its cell estimated from like compounds, by learned potentials and a fit to DFT's volumes"}, "values": {"magnetic_order": "antiferromagnetic", "kind_of_order_is_decided_in_this_method": false, "net_moment_μB_per_formula_unit": 0.0, "site_moments_μB": {"Am": [6.38, -6.38]}, "with_spin_orbit": {"sizes_of_spin_moments_μB": {"Am": 6.13}}, "without_it_on_the_same_k_points": {"sizes_of_spin_moments_μB": {"Am": 6.38}}, "list_of_orders": [{"order": "the ground state's order (spins opposed in 2/3 of the Am–Am pairs at 8.80 Å)", "energy_meV_per_magnetic_atom": -0.2}, {"order": "parallel spins", "energy_meV_per_magnetic_atom": 0}, {"order": "spins opposed in half of the Am–Am pairs at 8.80 Å", "energy_meV_per_magnetic_atom": 3.2}]}, "ground_state": {"method": "r²SCAN+rVV10", "program": "dft", "energy_above_hull_meV_per_atom": 56}, "notes_on_the_results": {"notes": ["By their coarse meshes of k-points, the list's energies can be several meV off.", "The magnetic order is undecided, since the orders that were compared may have ended in different structures or states. The values are for the one that ends lowest. Spins are opposed in 2/3 of the Am–Am pairs at 8.79 Å and in none at 12.44 Å. The spins form alternating (100) layers, 6.2 Å apart. With its spins parallel, the net moment is 6.22 μB per formula unit, which counts the spin outside the spheres too.", "This is the lowest state found from seven collinear starts. The list's distances and energies, per Am, are from rougher runs with fewer k-points, on the structure relaxed from parallel spins. With the two compared states relaxed and with the full k-points, this state lies 21 meV per Am below parallel spins.", "In its magnetic order, a distortion strains the crystal by up to 0.2%, which is averaged out in the structure that is given.", "The spins lie far apart for so large a coupling. So the final difference probably comes from a distortion or a state that only one of the orders reached.", "Spin–orbit coupling takes the ground state's density of states at the Fermi level from 0.42 to 0.54 per eV per atom."]}}